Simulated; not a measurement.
{"formula": "BaSrTi2O6", "space_group": "P4/mmm", "property": "point defect", "of": {"defect": "O vacancy", "site": ["O", "1d", 0.5, 0.5, 0.5]}, "method": {"name": "r²SCAN supercell at one k-point, searched from several starting structures in PBEsol, corrected for its size, and set against HSE06's band edges", "program": "VASP 6.6.1, with our DFT code for the band edges and the permittivity, and pydefect 0.10.1 for the correction", "known_error": "Seven anion vacancies' levels were 0.6 eV from measured ones on average; formation energies were 0.5 eV off for Schottky and Frenkel pairs, nearly all in halides, and a like calculation of neutral oxygen vacancies was 0.8 eV off."}, "notes": ["The remaining notes are on the crystal's structure and ground state.", "The gap in r²SCAN is typically 20 to 30% too narrow, by our tests."], "caution": "Some of these results are doubtful; see the notes after them.", "values": {"stable_charges": null, "transition_levels": null, "formation_energy_with_fermi_level_at_valence_band_top_eV": null, "formation_energy_with_fermi_level_in_mid_gap_eV": null}, "structure": {"cell": {"a": 3.951, "c": 7.899}, "sites": [["Ba", "1a", 0, 0, 0], ["Sr", "1b", 0, 0, 0.5], ["Ti", "2h", 0.5, 0.5, 0.2551], ["O", "1c", 0.5, 0.5, 0], ["O", "1d", 0.5, 0.5, 0.5], ["O", "4i", 0, 0.5, 0.2583]], "relaxed_in": "r²SCAN", "starting_structure": "a calculated one from the Alexandria database"}, "ground_state": {"method": "r²SCAN", "program": "our DFT code", "energy_above_hull_meV_per_atom": 5, "magnetic_order": "none"}, "notes_on_the_results": {"notes": ["The perfect crystal gains by a distortion that a defect or a carrier set off in another calculation, so it is probably unstable at 0 K, and these numbers are for the undistorted form.", "Charges from +2 to 0 were calculated, in a supercell of 80 atoms whose images lie 11.2 Å apart. There, at one mean-value k-point, away from Γ, VASP relaxed eight defect structures with PBEsol, and then, with r²SCAN, the best at each charge that the defect held. A relaxation stops, often at its first step in the second functional, once it is predicted to gain under 4 meV more in the first or 8 meV in the second, and that gain is counted. One that runs out of steps may have up to 50 meV left. The size correction (after Kumagai and Oba) uses a static permittivity taken as over 200. In our DFT code's perturbation theory with r²SCAN a polar vibration is imaginary, at 165i cm⁻¹, so the crystal has no static permittivity of its own, and that vibration is taken as real and very soft. Of three sites it is on the one that is lowest at a charge of +2, by 0.14 and 0.47 eV in PBEsol. Its other charges were started only there, and on another site its levels may differ.", "In our DFT code's perturbation theory with r²SCAN a polar vibration at Γ is imaginary, at 165i cm⁻¹, so the crystal would distort, unless zero-point motion or heat holds it. The numbers below are for its undistorted form, and may include some of that distortion's gain. Any correction for the cell's size uses a stand-in for its permittivity. So they are printed only as calculated, and, whatever is said below, none counts as a value.", "The band edges are HSE06's, by our DFT code, 3.3 eV apart. Aligned by the mean electrostatic potential, HSE06's valence-band top lies 0.71 eV below r²SCAN's, and its conduction-band bottom 0.39 eV above r²SCAN's, whose gap is 2.18 eV with the supercell's settings. Unless it is said below, a deep level stays put while those edges move, so its depth changes by that edge's shift.", "As the Fermi level rises through the gap, the defect's charge goes from +2 to +1, then 0. (+2/+1) is shallow: no deeper state of its electron was found, and a hydrogen-like model with a calculated band mass of 0.91 free-electron masses binds it by under 0.01 eV. (+1/0) is shallow: no deeper state of its electron was found, and a hydrogen-like model with a calculated band mass of 0.91 free-electron masses binds it by under 0.01 eV. No negative state was found to be stable in the gap.", "At a charge of +2, its 2 nearest Ti (at first 1.93 Å away) move about 0.2 Å outwards.", "Formation energy: −3.37 eV with the Fermi level in mid-gap (−6.64 eV at the valence-band top and −0.10 eV at the conduction-band bottom), under the conditions of growth that favour the defect most, with a chemical potential, counted from the element at 0 K, of −5.39 eV for O, in equilibrium with solid BaTiO₃ from the Materials Project, solid Ti₂O from the Materials Project and solid Sr₄Ti₃O₁₀ from the Materials Project. Under the conditions that favour it least, it costs 4.29 eV more. Where the energy is below zero, the defect would form until it had moved the Fermi level. These energies put the crystal 5 meV per atom above its competing phases of other formulas, which is within the functional's error, so it is taken as level with them, which narrows the chemical potentials' range or fixes them.", "No run was made at a negative charge, since the search stops where PBEsol shows no level of the defect's own for more electrons, so such a state isn't ruled out."]}, "run_times": {"this_property": ["Our DFT code, r²SCAN single point (10 atoms, 64 k-points): 5 s on 4 vCPUs (AMD EPYC).", "Our DFT code, HSE06 single point (10 atoms, 64 k-points): 13 s on 16 vCPUs (AMD EPYC).", "Our DFT code, r²SCAN single point with band energies (10 atoms, 144 k-points, bands at 4 k-points): 9 s on 4 vCPUs (AMD EPYC).", "Our DFT code, r²SCAN DFPT Γ-point phonons, permittivity and Born charges with their ground state (10 atoms, 128 k-points, further k-points of its own for the field's response): 18 s on 16 vCPUs (AMD EPYC).", "pydefect, finite-size charge corrections, 7 runs: 2 to 3 s each on 4 vCPUs, summing to 16 s.", "Its runs, timed or not, include those on the perfect crystal, and any on an element, but not those behind its hull of competing phases."]}}